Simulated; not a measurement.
{"property": "adsorption energy", "adsorbate": "BCl3", "adsorbate_name": "boron trichloride", "adsorbate_formula": "BCl3", "surface": "TiN(111), with a full layer of NH in the places of the next N", "series": ["Adsorption of chlorinating gases on TiN(111), with a full layer of NH in the places of the next N, changing the gas", "Adsorption of compounds of B on TiN(111), with a full layer of NH in the places of the next N, changing the ligands", "Adsorption of the compounds MCl3 on TiN(111), with a full layer of NH in the places of the next N, changing the central atom M", "Adsorption of BCl3 on NHx-ended nitrides, changing the nitride", "Adsorption of BCl3 on TiN(111), changing how the surface is ended"], "definition": "The energy of the slab with one adsorbate, less those of the relaxed clean slab and the free adsorbate, so that a negative one means binding. It has no zero-point, thermal or spin–orbit term.", "method": "Plane-wave PAW DFT, with a dipole correction and Gaussian smearing of 0.2 eV, extrapolated to none. r²SCAN+rVV10 relaxed the slabs at a cutoff of 570 eV with a shifted 2×2 mesh, and their energies are single points with a shifted 3×3 mesh. rev-vdW-DF2 and vdW-DF2 each relaxed the lowest structure and its references again, with no search of its own (so a looser form may be lower in it) and with the slab scaled to its own lattice, at 510 eV (570 for vdW-DF2). The free adsorbate is in a box, at Γ with 0.01 eV of smearing. The DFT code's cutoffs are the middle of a smooth edge, and its single points have its search for lower electronic states. The slab's runs have no spin.", "slab": "The slab was cut from the bulk crystal, with 7 atomic layers, of which 4 are Ti. The lowest 3 are held at the bulk's places. A held layer of O covers its back. Its cell has 48 Ti, 48 N, 12 H and 12 O, and one adsorbate on one side, which is 1.08 per nm².", "search": "The learned potential PET-MAD with D3 and another learned potential proposed poses from 208 starts and 48 further moves. DFT took a few steps in 11 trials, and went on to relax 4. The search was for the whole molecule, and didn't look for its reactions, whose products may lie much lower. Whichever whole structure was lowest was relaxed further, with a tolerance of 0.005 eV/Å. DFT also started from the structure that was found for AlCl3 on the same slab, with B in place of Al. Starts were put in contact, so a barrier may lie between the gas and a structure here.", "known_errors": "This sort of face wasn't checked against measurements. On others r²SCAN+rVV10 mostly bound small adsorbates too strongly, with mean errors of 23% for atoms, radicals and CO on bare metals, 31% for other molecules there and 41% on bare conducting compounds. Against the RPA on its own structures, on Cu, Ru, Mo and TiN, r²SCAN+rVV10 bound molecules more strongly by 0.42 eV on average (44%, in 38 cases), and atoms and radicals by 0.45 eV (12%, in 17). rev-vdW-DF2 did so by 21% and 13%. In 70 random cases, two searches that were at least as thorough as this one differed by over 0.05 eV in five (by up to 1.2 eV, or about 50%), and in a sixth only one of them found a minimum with the molecule whole. So a lower structure is missed in a few per cent or more. In 25 cases, 1.3 to 2 times the area moved the energy by 0.02 eV on average (1%), and 0.19 at most. On ten metallic faces two more held layers moved CO's and O's energies by 0.06 eV on average (2%), and by 0.13 at most.", "notes": ["The full, ordered layer is an idealised ending."], "adsorption_energy_eV": {"r²SCAN+rVV10": -1.26, "rev-vdW-DF2": -1.17, "vdW-DF2": -0.61}, "agreement": "The 3 functionals agree on the sign. They span 0.65 eV, or 52% of r²SCAN+rVV10's value.", "in_r²SCAN+rVV10": {"geometry": {"about": "A bond here is a distance within 0.4 Å of the sum of two covalent radii, or 0.3 Å with H.", "binding": "Its B is bonded to 1 N of the surface. It accepts 6 hydrogen bonds. Within the slab 1 N–H bond opened and 1 N–H bond formed.", "bonds_to_the_surface": {"adsorbate B (which had bonds to 3 Cl) to surface N (which had bonds to 1 H and 3 Ti)": {"ang": [1.49], "bond_index_ICOBI": [1.08]}}, "hydrogen_bonds_ang": [{"surface N–H···Cl": 2.11}, {"surface N–H···Cl": 2.19}, {"surface N–H···Cl": 2.22}, {"surface N–H···Cl": 2.25}, {"surface N–H···Cl": 2.26}, {"surface N–H···Cl": 2.29}], "height_of_its_lowest_B_over_the_outermost_N_ang": 1.67, "its_most_changed_bonds_free_and_adsorbed_ang": {"B–Cl": [[1.739, 1.953], [1.739, 1.929], [1.739, 1.92]]}, "angles_free_and_adsorbed_deg": {"at its bonded B": [[120.0, 120.0, 120.0], [100.0, 101.3, 101.8]]}, "largest_move_in_the_slab_but_for_H_ang": {"N": 0.19}, "shortest_distance_to_its_periodic_images_ang": 7.8}, "parts_of_the_energy_eV": {"straining_the_slab": 1.61, "straining_the_adsorbate": 3.26, "joining_the_two_in_those_shapes": -6.13}, "rVV10's_term_within_the_whole_eV": -0.44, "bader_charges_e": {"net_on_the_adsorbate's_atoms": 0.0, "at_its_closest_bonds_before_and_after": {"adsorbate B (which had bonds to 3 Cl)": [2.12, 2.08], "surface N (which had bonds to 1 H and 3 Ti)": [-1.45, -1.85]}}, "dipole_of_the_free_adsorbate_debye": 0.0, "work_function_clean_and_covered_eV": [2.49, 4.83], "vibrations": {"about": "Harmonic and unscaled. The slab is fixed but for atoms bonded to the adsorbate (unless 6.5 or more times as heavy as their partner), so some modes are partly the slab's. The zero-point change is with all of it fixed. The adsorbed list has only modes with over 12% of their kinetic energy on the adsorbate. Modes against the surface are rough, and those under 100 cm⁻¹ aren't listed.", "free_per_cm": [956, 953, 471, 455, 254, 254], "adsorbed_per_cm": [941, 605, 590, 559, 427, 417, 322, 247, 243, 198, 193, 186], "change_of_zero_point_energy_on_adsorption_eV": 0.02}, "other_relaxed_structures": [{"binding": "Its B is bonded to 1 N of the surface. It accepts 6 hydrogen bonds. Within the slab 1 Ti–H bond formed.", "closest_bonds": ["adsorbate B (which had bonds to 3 Cl) to surface N (which had bonds to 1 H and 3 Ti), 1.54 Å"], "energy_from_the_same_zero_eV": -1.02}, {"binding": "No atom of it is within bonding distance of the surface, and it has no ordinary hydrogen bond.", "energy_from_the_same_zero_eV": -0.41}], "structure": {"about": "In Å, from the slab's nearest atom, with z along the outward normal.", "cell_ang": [[10.347, 0.0, 0.0], [-5.174, 8.961, 0.0], [0.0, 0.0, 31.0]], "adsorbate": ["B 0.02 -0.01 1.49", "Cl 1.74 -0.07 2.36", "Cl -0.91 -1.44 2.36", "Cl -0.75 1.55 2.39"], "nearest_atoms_of_the_slab": ["N 0.00 0.00 0.00", "H -1.97 1.82 0.69", "H 2.52 -1.39 0.79", "H -2.48 -1.53 0.79", "H -0.03 2.96 0.80", "H 2.53 1.37 0.80", "H -0.10 -2.90 0.80", "N -2.60 1.43 -0.04", "N 2.59 -1.49 -0.22", "N -0.04 3.01 -0.22", "N -2.62 -1.50 -0.22", "N 2.58 1.50 -0.21", "N -0.02 -3.00 -0.21", "H -3.28 0.97 0.57", "Ti 0.84 -1.47 -1.21", "Ti 0.83 1.49 -1.21", "Ti -1.70 -0.03 -1.25", "H 5.01 -0.01 0.81", "H -2.60 -4.46 0.82", "H -2.61 4.47 0.81"]}}, "as_the_other_functionals_relaxed_it": {"rev-vdW-DF2": {"lattice_longer_by_percent": 0.1, "bond_from_its_B_to_N_ang": 1.5}, "vdW-DF2": {"lattice_longer_by_percent": 2.5, "bond_from_its_B_to_N_ang": 1.51}}, "orbital_levels_from_the_vacuum_eV": {"about": "An empty level within 1.2 eV of the vacuum is left out.", "r²SCAN+rVV10": {"free_adsorbate": {"highest_filled": -8.0, "lowest_empty": -2.4}}}, "runs_below": "They are those on the slab with its adsorbate, and any that ran out of memory. The references' had like inputs, and are left out with their warnings. The first steps were stopped after six on purpose, which the DFT code can call a failure.", "run_times": ["relaxations with a learned potential, and not DFT (124 atoms): 22 s on one shared H100.", "search for poses with the learned potential PET-MAD-S 1.6.0 and D3 (124 atoms): 1,280 s on 16 vCPUs (AMD EPYC).", "r²SCAN+rVV10 first steps from several poses in the DFT code, 3 runs (124 atoms): 594 to 1,028 s each on 8 vCPUs (AMD EPYC).", "r²SCAN+rVV10 relaxation, 2 runs (124 atoms): 294 to 351 s each on 8 vCPUs (AMD EPYC 9755).", "r²SCAN+rVV10 forces at displaced structures, for vibrations, in the DFT code (124 atoms): 4,109 s on 8 vCPUs (AMD EPYC 9755).", "run in the DFT code that needed more memory, 2 runs: 398 to 1,191 s each on 8 vCPUs (AMD EPYC, AMD EPYC 9755).", "r²SCAN+rVV10 single point (124 atoms): 803 s on 16 vCPUs (AMD EPYC 9755).", "r²SCAN+rVV10 single point, 2 runs (124 atoms): 653 to 744 s each on 8 vCPUs (AMD EPYC, AMD EPYC 9755).", "rev-vdW-DF2 relaxation (124 atoms): 208 s on 8 vCPUs (AMD EPYC 9755).", "rev-vdW-DF2 single point (124 atoms): 235 s on 8 vCPUs (AMD EPYC 9755).", "vdW-DF2 relaxation (124 atoms): 578 s on 8 vCPUs (AMD EPYC 9755).", "vdW-DF2 single point (124 atoms): 137 s on 16 vCPUs (AMD EPYC 9755)."]}